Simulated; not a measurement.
{"formula": "Ca5MnSe6", "space_group": "C2/m", "property": "magnetic ground state among collinear orders", "method": {"name": "r²SCAN+rVV10", "program": "dft", "known_error": "On insulators without a U in our tests, it told rightly whether a magnet has a net moment or is an antiferromagnet in 124 of 135, missed measured ordered moments by 0.4 μB on average, and gave an order to 9 of 22 that really have none. Its competing phases and elements may have used one too. Put on one zero, their energies agreed within 0.13 meV per atom in nine of ten, but about one magnetic run in fifty ended in another state."}, "notes": ["The moments are spins alone, and a site's is that within a sphere whose radius is about 0.4 of its atom's shortest bond.", "Without a U, the gap in r²SCAN+rVV10 of a compound with moments on an open d shell can be several times too narrow."], "caution": "Some of these results are doubtful; see the notes after them.", "values": {"magnetic_order": "antiferromagnetic", "kind_of_order_is_decided_in_this_method": true, "net_moment_μB_per_formula_unit": 0.0, "site_moments_μB": {"Mn": [4.53, -4.53]}, "list_of_orders": [{"order": "the ground state's order (spins opposed in 1/4 of the Mn–Mn pairs at 7.14 Å)", "energy_meV_per_magnetic_atom": -1.5}, {"order": "spins opposed in half of the Mn–Mn pairs at 7.14 Å", "energy_meV_per_magnetic_atom": -1.4}, {"order": "spins opposed in 3/4 of the Mn–Mn pairs at 7.14 Å", "energy_meV_per_magnetic_atom": -0.9}, {"order": "parallel spins", "energy_meV_per_magnetic_atom": 0}]}, "structure": {"cell": {"a": 7.141, "b": 12.372, "c": 7.139, "beta": 109.48}, "sites": [["Ca", "2a", 0, 0, 0], ["Ca", "4g", 0, 0.3321, 0], ["Ca", "4h", 0, 0.1663, 0.5], ["Mn", "2d", 0, 0.5, 0.5], ["Se", "4i", 0.2598, 0, 0.742], ["Se", "8j", 0.2421, 0.3389, 0.7432]], "relaxed_in": "r²SCAN+rVV10", "starting_structure": "a calculated one from the Alexandria database"}, "ground_state": {"method": "r²SCAN+rVV10", "program": "dft", "energy_above_hull_meV_per_atom": 33}, "notes_on_the_results": {"notes": ["By their coarse meshes of k-points, the list's energies can be several meV off.", "Spins are opposed in 1/4 of the Mn–Mn pairs at 7.14 Å and in all at 8.24 Å. The spins form alternating (001) layers, 6.7 Å apart. With its spins parallel, the net moment is 5.00 μB per formula unit, which counts the spin outside the spheres too. The spins lie 7.1 Å or more apart and hardly couple, so they would be paramagnetic at all but the lowest temperatures.", "This is the lowest state found from six collinear starts. The list's distances and energies, per Mn, are from rougher runs with fewer k-points, on the structure relaxed from parallel spins. With the full k-points, and relaxed only where that promised a gain, this state lies 1.7 meV per Mn below parallel spins. Relaxing this order promised next to no gain, so its structure is the one to which the parallel start relaxed."]}}